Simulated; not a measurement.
{"material": "amorphous SiO₂/largely crystalline HfO₂ with an oxide layer of 50% Ge and 50% La, at 3.6×10¹⁴ cations/cm²", "family": "thinner and thicker dipole layers between amorphous silica and largely crystalline hafnia", "design": {"dopant": "La", "codopant": "Ge", "share": 50, "cations": 4}, "added_cations_1e14_per_cm2": {"Ge": 1.81, "La": 1.81}, "method": "Learned potentials made this structure. NEP89 quenched the two films, and PET-MAD relaxed them, and then, with every mass set to 25 u, melted the middle of the stack at 5000 K, held it at 3200 K for 4.5 ps, cooled it to 1400 K in 9 ps and then to 100 K, and relaxed it. r²SCAN at 500 eV (PAW, Γ point, dipole correction) then relaxed it for up to 12 steps, towards 0.12 eV/Å. Atoms tagged 0 stayed where the potentials put them, and those tagged 2 moved as one body. The undoped stacks' and crystalline oxides' values were calculated beforehand in the DFT code, with the same PAW files. A threshold shift is the vacuum step of a blank, which is the same stack with a layer of HfO₂, less this stack's. The blank's layer has as many cations as this one. What HSE06 adds to the blank is taken from a blank with eight. No cell was tested for whether bonds still join the silica to the hafnia.", "check_against_measurements": "At this dose the method failed its check. With La, Al and Y, mean shifts from the blank were 0.165 V off, where predicting no shift gives 0.166, though the three came out in the measured order. From the stack with no layer, which wasn't the check's zero, they were 0.05 V off. The measured values were interpolated or scaled from other doses, and the other elements and quantities are unchecked at this one. No measured shift was compared for Ge. Measured with La alone, in other stacks: −55 mV for each 10¹⁴/cm² (Suarez-Segovia et al., IEEE Electron Device Letters), and −0.35 V from a cap of unknown dose (Sato et al., VLSI Symposium 2008).", "limits": "There is no silicon channel, gate metal or fixed charge, and the layer was put at the interface by hand. The potentials have no explicit long-range electrostatics. PET-MAD's energies favour large dipoles more than r²SCAN's do, so it probably exaggerates differences between layers. The slab's free faces can set its gap. The melt's height is fixed by an assumed volume for each oxide, which the added thickness mostly repeats.", "note": "This is one small glass. Its step scatters from glass to glass by 0.6 to 1.2 V, depending on the layer, so only the mean of many is a prediction. A state's shares are as the DFT code divides it among the atoms, and another division would give other shares.", "zero_of_the_shifts": "The blank only adds HfO₂ to HfO₂, which should shift nothing, yet its vacuum step lies 0.21 ± 0.05 V from that of the stack with no layer, for an unknown cause. So the zero of these shifts is unsure by about that much, and those from the blank were mostly more negative than the measured ones.", "threshold_shift_of_all_cells_V": {"mean": -0.225, "standard_error": 0.069, "cells": 127, "mean_from_the_stack_with_no_layer": -0.007}, "r2SCAN": {"vacuum_step_hafnia_less_silica_eV": -1.749, "slab_gap_eV": 4.266, "highest_filled_state_shares": {"Si": 0.01, "O": 0.95, "Hf": 0.02, "La": 0.01, "Ge": 0.01}, "lowest_empty_state_shares": {"Si": 0.0, "O": 0.41, "Hf": 0.53, "La": 0.0, "Ge": 0.05}, "threshold_shift_V": 0.597, "largest_force_left_eV_per_angstrom": 0.101, "dopants": {"Ge": {"effective_coordination_number": 4.45, "oxygen_bond_angstrom": 1.814, "share_of_its_oxygens_on_Si": 0.12, "share_of_its_oxygens_on_Hf": 0.75}, "La": {"effective_coordination_number": 4.49, "oxygen_bond_angstrom": 2.398, "share_of_its_oxygens_on_Si": 0.4, "share_of_its_oxygens_on_Hf": 0.6}}, "Si_O_Si_bridges": 43, "oxygens_on_one_Si": 10, "O_O_bonds": 0}, "structure_from_the_learned_potentials": {"cell_angstrom": [10.5, 10.5, 28.0], "elements": "Si O O O O Si O Si O O O O O O O O Si O O O O Si Si O Si Si Si Si O O O O O O O O O Si O O O Si Si O O O Si O Si Si Si Si O O Si O O O O O O O Si Si O O Si Si O Si O O Hf O O O Hf O O Hf O Hf Hf Hf O O O Hf Hf Hf O O O O O O O O O O O Hf O Hf Hf O O O Hf Hf O Hf O Hf O O O O O Hf Hf O O O O O Hf O O O O Hf Hf O Hf O O O O O O O Hf Hf La O Ge O O O O O La O Ge", "tags": "11111001100110100000000001110111011111111100100110011011011010110000000121211111112121121212121212212222112111111121222221222111221221112222122211111111111", "positions_angstrom": [[1.512, 8.891, 10.826], [7.165, 3.996, 11.859], [6.871, 8.14, 12.781], [0.209, 7.945, 10.483], [4.085, 0.2, 10.375], [8.188, 0.898, 6.85], [1.486, 5.811, 5.201], [4.484, 1.301, 11.489], [1.016, 6.145, 12.089], [5.612, 6.841, 7.197], [10.018, 4.666, 8.46], [8.633, 3.433, 9.928], [0.011, 4.239, 14.24], [2.063, 1.444, 7.821], [8.412, 9.156, 10.736], [3.98, 1.221, 5.872], [5.26, 0.381, 6.443], [0.76, 6.857, 7.516], [5.217, 0.581, 8.043], [10.128, 4.132, 5.954], [8.543, 2.496, 7.176], [6.962, 6.324, 7.996], [1.515, 7.2, 6.11], [6.756, 0.891, 6.038], [4.861, 9.972, 9.152], [2.303, 6.241, 11.055], [9.642, 2.446, 10.744], [6.126, 7.939, 14.227], [9.312, 0.175, 5.875], [3.658, 2.699, 11.354], [9.013, 5.815, 10.959], [3.567, 5.376, 11.524], [3.102, 7.544, 6.324], [8.687, 9.965, 13.42], [6.046, 1.63, 11.285], [3.608, 10.248, 15.224], [6.201, 9.359, 9.745], [0.871, 3.254, 13.248], [1.624, 10.158, 9.847], [10.425, 1.583, 9.587], [6.851, 5.461, 9.452], [7.152, 2.358, 12.239], [1.259, 4.335, 5.914], [4.125, 8.691, 8.458], [1.704, 5.59, 9.714], [7.865, 5.227, 7.13], [2.407, 1.551, 6.19], [6.134, 4.396, 16.839], [10.128, 6.827, 11.55], [0.943, 5.465, 8.337], [9.067, 4.085, 7.209], [7.708, 9.161, 9.24], [6.746, 1.873, 13.746], [0.387, 9.993, 7.74], [8.307, 8.823, 12.361], [1.132, 1.758, 13.836], [1.448, 0.438, 5.494], [8.605, 1.732, 11.78], [4.13, 0.723, 12.993], [7.754, 7.709, 8.429], [2.321, 3.964, 13.267], [8.077, 10.421, 8.195], [7.858, 4.734, 10.545], [3.68, 3.983, 12.361], [0.643, 8.482, 5.557], [5.111, 9.277, 6.118], [0.287, 9.986, 6.117], [4.492, 8.036, 7.002], [2.027, 2.975, 5.457], [0.948, 0.635, 8.741], [1.867, 4.512, 7.417], [9.407, 7.648, 12.723], [8.429, 9.7, 21.261], [8.664, 6.107, 19.062], [4.549, 9.693, 22.747], [5.947, 2.687, 18.827], [2.141, 2.624, 17.706], [8.591, 4.277, 17.14], [8.6, 2.684, 19.114], [7.637, 6.123, 16.958], [1.084, 9.73, 15.314], [4.86, 0.89, 18.642], [0.595, 0.939, 22.358], [2.408, 9.817, 16.909], [7.314, 0.951, 20.978], [0.708, 6.06, 18.631], [6.402, 9.406, 14.978], [5.846, 0.946, 22.371], [4.839, 8.092, 18.701], [3.186, 6.184, 21.267], [5.935, 1.372, 16.54], [1.74, 9.686, 22.785], [3.51, 7.936, 17.118], [4.549, 6.188, 22.748], [5.927, 9.712, 18.514], [1.741, 6.184, 22.786], [0.671, 2.747, 19.098], [6.994, 6.2, 22.799], [1.744, 2.685, 22.784], [5.921, 6.415, 18.284], [4.599, 4.444, 20.783], [0.597, 7.937, 22.362], [4.595, 0.941, 20.786], [0.596, 4.437, 22.361], [2.135, 0.057, 13.811], [9.67, 6.318, 16.104], [4.552, 2.696, 22.74], [3.43, 1.102, 17.261], [7.326, 2.683, 17.349], [9.786, 7.818, 18.623], [1.006, 0.732, 17.549], [5.472, 0.632, 14.762], [3.482, 4.125, 17.104], [9.994, 4.381, 18.643], [9.842, 0.951, 20.774], [0.672, 3.889, 16.896], [9.846, 7.945, 20.778], [4.599, 7.936, 20.789], [9.799, 9.7, 22.732], [5.846, 4.446, 22.373], [8.432, 6.2, 21.267], [1.503, 9.498, 12.323], [7.317, 7.948, 20.981], [6.995, 2.698, 22.793], [6.992, 9.698, 22.79], [6.757, 6.763, 15.241], [4.822, 4.46, 18.526], [9.196, 9.712, 19.14], [2.068, 0.936, 20.97], [9.8, 6.195, 22.74], [8.71, 1.161, 16.982], [8.43, 2.701, 21.262], [3.185, 9.687, 21.268], [3.397, 9.725, 19.092], [9.881, 1.057, 18.659], [3.359, 6.223, 19.014], [9.844, 4.448, 20.777], [2.072, 7.935, 20.977], [7.316, 4.453, 20.982], [2.068, 4.436, 20.972], [3.451, 2.752, 19.219], [9.802, 2.696, 22.734], [5.848, 7.944, 22.376], [3.184, 2.688, 21.263], [4.431, 5.462, 15.145], [1.935, 6.091, 16.014], [2.114, 6.783, 17.714], [1.09, 8.34, 17.773], [2.728, 7.788, 10.799], [4.826, 4.046, 13.464], [0.236, 3.161, 11.742], [4.612, 7.474, 14.098], [9.105, 9.703, 15.553], [8.364, 8.061, 17.241], [0.388, 5.172, 15.687]]}, "structure_after_r2SCAN": {"cell_angstrom": [10.5, 10.5, 28.0], "elements": "Si O O O O Si O Si O O O O O O O O Si O O O O Si Si O Si Si Si Si O O O O O O O O O Si O O O Si Si O O O Si O Si Si Si Si O O Si O O O O O O O Si Si O O Si Si O Si O O Hf O O O Hf O O Hf O Hf Hf Hf O O O Hf Hf Hf O O O O O O O O O O O Hf O Hf Hf O O O Hf Hf O Hf O Hf O O O O O Hf Hf O O O O O Hf O O O O Hf Hf O Hf O O O O O O O Hf Hf La O Ge O O O O O La O Ge", "tags": "11111001100110100000000001110111011111111100100110011011011010110000000121211111112121121212121212212222112111111121222221222111221221112222122211111111111", "positions_angstrom": [[1.453, 8.905, 10.779], [7.156, 4.058, 11.828], [6.775, 8.233, 12.55], [0.177, 7.948, 10.386], [4.066, 0.25, 10.323], [8.188, 0.898, 6.85], [1.486, 5.811, 5.201], [4.437, 1.434, 11.343], [0.998, 6.242, 12.055], [5.612, 6.841, 7.197], [10.018, 4.666, 8.46], [8.504, 3.443, 9.81], [-0.152, 4.424, 13.944], [2.063, 1.444, 7.821], [8.46, 9.202, 10.63], [3.98, 1.221, 5.872], [5.26, 0.381, 6.443], [0.76, 6.857, 7.516], [5.217, 0.581, 8.043], [10.128, 4.132, 5.954], [8.543, 2.496, 7.176], [6.962, 6.324, 7.996], [1.515, 7.2, 6.11], [6.756, 0.891, 6.038], [4.861, 9.972, 9.152], [2.287, 6.316, 11.021], [9.57, 2.497, 10.607], [5.911, 8.137, 13.93], [9.312, 0.175, 5.875], [3.637, 2.837, 11.127], [9.015, 5.814, 10.88], [3.573, 5.497, 11.527], [3.102, 7.544, 6.324], [8.586, 10.059, 13.206], [6.013, 1.719, 11.217], [3.415, 10.434, 15.047], [6.199, 9.364, 9.748], [0.735, 3.397, 13.033], [1.624, 10.201, 9.856], [10.369, 1.586, 9.511], [6.797, 5.497, 9.442], [7.132, 2.424, 12.175], [1.259, 4.335, 5.914], [4.125, 8.691, 8.458], [1.72, 5.596, 9.705], [7.865, 5.227, 7.13], [2.407, 1.551, 6.19], [5.829, 4.682, 16.55], [10.09, 6.862, 11.479], [0.943, 5.465, 8.337], [9.067, 4.085, 7.209], [7.694, 9.167, 9.194], [6.726, 1.957, 13.679], [0.387, 9.993, 7.74], [8.248, 8.859, 12.217], [0.923, 1.899, 13.626], [1.448, 0.438, 5.494], [8.586, 1.81, 11.71], [3.976, 0.936, 12.843], [7.754, 7.709, 8.429], [2.226, 4.017, 13.091], [8.077, 10.421, 8.195], [7.824, 4.766, 10.497], [3.619, 4.03, 12.235], [0.643, 8.482, 5.557], [5.111, 9.277, 6.118], [0.287, 9.986, 6.117], [4.492, 8.036, 7.002], [2.027, 2.975, 5.457], [0.948, 0.635, 8.741], [1.867, 4.512, 7.417], [9.318, 7.679, 12.623], [8.145, 10.01, 20.947], [8.392, 6.405, 18.76], [4.264, 10.004, 22.433], [5.669, 2.995, 18.549], [1.848, 2.927, 17.41], [8.3, 4.565, 16.842], [8.308, 2.995, 18.812], [7.374, 6.399, 16.661], [0.878, 9.972, 15.092], [4.587, 1.206, 18.324], [0.31, 1.249, 22.044], [2.156, 10.099, 16.692], [7.03, 1.262, 20.664], [0.417, 6.342, 18.298], [6.177, 9.599, 14.68], [5.561, 1.256, 22.058], [4.565, 8.373, 18.396], [2.902, 6.494, 20.953], [5.651, 1.601, 16.355], [1.455, 9.996, 22.471], [3.229, 8.196, 16.824], [4.264, 6.498, 22.435], [5.629, 10.0, 18.235], [1.456, 6.494, 22.472], [0.388, 3.052, 18.806], [6.709, 6.51, 22.485], [1.459, 2.995, 22.471], [5.643, 6.708, 18.003], [4.314, 4.754, 20.47], [0.312, 8.247, 22.048], [4.31, 1.252, 20.472], [0.311, 4.747, 22.047], [1.976, 0.217, 13.618], [9.37, 6.556, 15.733], [4.267, 3.006, 22.426], [3.136, 1.426, 16.959], [7.037, 2.983, 17.06], [9.508, 8.113, 18.335], [0.716, 1.01, 17.28], [5.26, 0.826, 14.577], [3.181, 4.443, 16.814], [9.708, 4.677, 18.333], [9.557, 1.261, 20.46], [0.376, 4.173, 16.592], [9.561, 8.255, 20.464], [4.314, 8.246, 20.475], [9.514, 10.01, 22.418], [5.561, 4.756, 22.06], [8.147, 6.51, 20.953], [1.365, 9.491, 12.271], [7.032, 8.258, 20.667], [6.71, 3.008, 22.48], [6.707, 10.008, 22.477], [6.459, 6.958, 14.965], [4.532, 4.756, 18.222], [8.913, 10.018, 18.812], [1.783, 1.247, 20.656], [9.515, 6.505, 22.426], [8.449, 1.503, 16.688], [8.145, 3.011, 20.949], [2.9, 9.998, 20.954], [3.106, 10.025, 18.774], [9.597, 1.368, 18.36], [3.059, 6.519, 18.718], [9.559, 4.758, 20.464], [1.788, 8.245, 20.663], [7.032, 4.763, 20.669], [1.784, 4.746, 20.658], [3.167, 3.059, 18.909], [9.518, 3.006, 22.42], [5.563, 8.254, 22.062], [2.9, 2.998, 20.949], [4.168, 5.701, 14.826], [1.646, 6.377, 15.689], [1.831, 7.056, 17.392], [0.811, 8.619, 17.498], [2.702, 7.854, 10.742], [4.716, 4.017, 13.386], [0.171, 3.305, 11.508], [4.392, 7.712, 13.737], [8.919, 10.022, 15.334], [8.115, 8.325, 16.928], [0.12, 5.438, 15.361]]}, "run_times": ["melt and quench of 2 cells with the learned potential PET-MAD, 64 runs (155 atoms): 2,180 to 5,433 s each on 4 vCPUs (AMD EPYC, Intel Xeon).", "r²SCAN relaxation, 128 runs (155 atoms): 104 to 811 s each on 16 vCPUs (AMD EPYC, Intel Xeon).", "HSE06 single point, 4 runs (155 atoms): 494 to 588 s each on 16 vCPUs (AMD EPYC)."]}